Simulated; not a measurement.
{"formula": "Co2SbAs", "space_group": "Pmma", "property": "relaxed structure and formation energy", "method": {"name": "r²SCAN", "program": "dft", "known_error": "On magnetic metals in our tests, it missed measured formation enthalpies by 0.08 eV per atom and volumes by 2% on average. Its competing phases and elements may have used any of our builds. Put on one zero, their energies agreed within 0.13 meV per atom in nine of ten, but about one magnetic run in fifty ended in another state."}, "notes": ["A learned potential took the relaxation's first steps, and DFT finished it. No distortion of lower symmetry was looked for, except any that an order of spins or orbitals brings, so the crystal may be unstable against one.", "The values with spin–orbit coupling rest on a further run, with no atom moved and the spins started along c. All the others leave it out.", "The hull is built from a list of measured and predicted phases of these elements, in the same method. Most of those were relaxed by a learned potential and then loosely by DFT, which in a few left the potential's cell as it was.", "In our tests the cohesive energies of 22 transition metals missed by 0.4 eV per atom on average, and a compound carries its elements' errors in proportion.", "The states at the Fermi level are averaged over about 0.1 eV.", "A label such as Co1 counts that element's sites, in the structure's order.", "r²SCAN puts the magnetic metals Cr, Fe and Co too low in energy beside many of their compounds, so one that has been made can seem unstable, most of all where that element is among its competing phases. In our tests, the formation energies of CoSb, Co₂P, Zr₂Co, HfCo₂, FeGe, FeSi and Cr₃Si lay about 0.1 to 0.2 eV per atom above measured ones, but those of Pt's alloys with Cr or Fe (CrPt₃, FePt, FePt₃ and Fe₃Pt) lay about as far below.", "r²SCAN can give a metal moments that are too large, or that the real one lacks, and can choose the wrong order."], "caution": "Some of these results are doubtful; see the notes after them.", "structure": {"cell": {"a": 5.076, "b": 3.748, "c": 6.452}, "sites": [["Co", "2a", 0, 0, 0], ["Co", "2d", 0, 0.5, 0.5], ["Sb", "2e", 0.25, 0, 0.3349], ["As", "2f", 0.25, 0.5, 0.8292]], "relaxed_in": "r²SCAN", "before_relaxation": {"source": "a calculated one from the Open Quantum Materials Database", "space_group": "Pmma", "cell": {"a": 5.104, "b": 3.716, "c": 6.477}, "sites": [["Co", "2a", 0, 0, 0], ["Co", "2d", 0, 0.5, 0.5], ["Sb", "2e", 0.25, 0, 0.3311], ["As", "2f", 0.25, 0.5, 0.8332]]}}, "values": {"formation_energy_eV_per_atom": -0.033, "energy_above_hull_meV_per_atom": 126, "cohesive_energy_eV_per_atom": 3.75, "band_gap_eV": 0.0, "states_at_fermi_level_per_eV_per_atom": 0.47, "unenhanced_sommerfeld_coefficient_mJ_per_K2_per_mol_of_atoms": 1.12, "density_g_per_cm3": 8.51, "volume_Å3_per_atom": 15.35, "magnetic_order": "antiferromagnetic", "kind_of_order_is_decided_in_this_method": false, "net_moment_μB_per_formula_unit": 0.0, "formation_energy_with_spin_orbit_eV_per_atom": -0.032, "band_gap_with_spin_orbit_eV": 0.0, "states_at_fermi_level_with_spin_orbit_per_eV_per_atom": 0.48, "dimensions_of_bonding": 3, "is_polar": false, "nearest_neighbours_Å": {"Co–As": 2.47, "Co–Sb": 2.5}, "neighbours": {"Co1": "2 Sb at 2.51 Å, 4 As at 2.52 Å and 2 Co at 2.54 Å", "Co2": "2 As at 2.47 Å, 4 Sb at 2.50 Å and 2 Co at 2.54 Å", "Sb": "6 Co (4 at 2.50 and 2 at 2.51 Å)", "As": "6 Co (2 at 2.47 and 4 at 2.52 Å)"}, "shortest_distances_of_other_pairs_Å": {"Sb–Sb": 3.31}, "lowest_mixture_of_other_formulas": [{"formula": "CoSbAs", "space_group": "P2_1/c", "share_of_atoms": 0.75, "formation_energy_eV_per_atom": -0.212, "structure_is_by_analogy": true}, {"formula": "Co", "share_of_atoms": 0.25}], "energy_above_that_mixture_meV_per_atom": 126}, "notes_on_the_results": {"notes": ["Through its 4 As, Co1 shares edges with 4 Co, and corners with 12 Co (Co–As–Co 97 to 129°). Through its 2 As, Co2 shares corners with 10 Co (Co–As–Co 62 to 129°). That count leaves out Sb.", "The formation energy is relative to ferromagnetic fcc Co (lower in r²SCAN than its usual form), rhombohedral Sb and black As (not its usual form).", "Another structure of this formula, one from OQMD in space group Pmmn, lies 61 meV per atom below the crystal. That structure has a formation energy of −0.094 eV per atom and 14.9 Å³ per atom, and is listed with 8 atoms in its primitive cell. On its own mesh of k-points, that structure's gap is zero in r²SCAN (a full calculation may find another magnetic order, and a gap that differs by about 1 eV).", "The magnetic order is undecided, since the lowest states are too close to rank with confidence."]}, "run_times": {"relaxation_and_ground_state": ["The learned potential PET-OMat, first guess at the structure, which DFT may not use (8 atoms): 7 s on 4 vCPUs (AMD EPYC).", "r²SCAN single point, 16 runs (8 atoms): from 5 s (300 k-points, light settings) to 32 s (280 k-points, spin-polarised, light settings) on 4 vCPUs, summing to 3.7 min.", "r²SCAN single point, 20 runs (spin-polarised): from 11 s (16 atoms, 160 k-points, light settings) to 31 s (16 atoms, 384 k-points) on 16 vCPUs, summing to 6.5 min.", "r²SCAN relaxation, 5 runs: from 7 s (8 atoms, 704 k-points, 4 steps) to 41 s (16 atoms, 150 k-points, spin-polarised, 6 steps) on 16 vCPUs, summing to 1.8 min.", "r²SCAN single point with band energies (16 atoms, 384 k-points, bands at 166 k-points, spin-polarised): 61 s on 16 vCPUs (Intel Xeon).", "r²SCAN single point with density of states (16 atoms, 90 k-points, 720-point k-mesh for the density of states, spin-polarised): 34 s on 16 vCPUs (Intel Xeon).", "r²SCAN+SOC single point with density of states (16 atoms, 90 k-points, 720-point k-mesh for the density of states): 1.9 min on 16 vCPUs (Intel Xeon).", "Together these used 3.4 vCPU-hours."]}}